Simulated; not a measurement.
{"formula": "RbAu4In2", "space_group": "I4/mcm", "property": "orbital make-up of the electronic states", "method": {"name": "r²SCAN, with Löwdin's projections of the states", "program": "our DFT code", "known_error": "In our tests on 61 crystals, our DFT code and VASP agreed within 0.05 eV on a centre and 1 point on a share nine times in ten, but another choice of orbitals often changes a share by 10 to 60% of itself, and typically moves a centre by 0.1 eV, or by 0.3 for an early metal's d and 0.7 for a metal's p."}, "notes": ["Our DFT code projects the states on free atoms' orbitals, made orthogonal by Löwdin's method, and our own script averages over energy, so counts and shares are approximate.", "A shell's centre is the mean energy of the middle 80% of its filled states, over all its element's atoms, and its marks are the means around their 10% and 90% points. Its count includes its share of the bonds, so a formally empty shell has one too.", "Energies are from the Fermi level, and states are counted down to −12 eV, or −17 for Rb 4p, In 5s and In 5p. A shell may have gaps between its marks, so its centre is a mean and needn't be a level. Weight in a distant band can pull a mark far out, and the centre too.", "Densities of states are of both spins, and are converged to about 5%, except beside narrow peaks and in dips. Those at the Fermi level are averaged over about 0.1 eV, so beside a steep edge they take in its tail.", "The empty d shell of Rb isn't projected on, though those of Ca, Sr and Ba are. So the other atoms' figures take in part of that weight, and can read up to about a fifth higher than they would beside one of those three.", "The rest of the states lies in shells that aren't named, such as most elements' outer s, or in no orbital, as between the atoms. Most metals' empty p shells aren't projected on, so their neighbours' counts and shares take in part of that weight.", "These states are calculated without spin–orbit coupling, which would split Au 5d, In 5p and Rb 4p."], "values": {"filled_shells": {"Rb 4p": {"electrons_per_atom": 6.0, "centre_eV": -12.1, "lower_mark_eV": -12.3, "upper_mark_eV": -12.0}, "Au 5d": {"electrons_per_atom": 9.7, "centre_eV": -4.59, "lower_mark_eV": -5.9, "upper_mark_eV": -3.2}, "In 5s": {"electrons_per_atom": 1.4, "centre_eV": -5.73, "lower_mark_eV": -8.4, "upper_mark_eV": -1.2}, "In 5p": {"electrons_per_atom": 2.3, "centre_eV": -3.39, "lower_mark_eV": -6.9, "upper_mark_eV": -0.5}}, "states_at_the_fermi_level_per_eV_per_atom": 0.28, "mean_states_per_eV_per_atom_in_ranges_from_the_fermi_level": {"−1.5 to 0 eV": 0.3, "−0.3 to 0 eV": 0.25, "0 to 0.3 eV": 0.4, "0 to 1.5 eV": 0.31}, "shares_at_the_fermi_level_percent": {"In 5p": 54, "Au 5d": 14, "In 5s": 8, "the rest": 24}, "states_at_the_fermi_level_per_eV_per_atom_of_its_element": {"Au 5d": 0.068, "In 5s": 0.075, "In 5p": 0.52}}, "structure": {"cell": {"a": 8.911, "c": 8.351}, "sites": [["Rb", "4a", 0, 0, 0.25], ["Au", "16l", 0.1523, 0.6523, 0.165], ["In", "8h", 0.359, 0.859, 0]], "relaxed_in": "r²SCAN", "starting_structure": "a measured one from the Crystallography Open Database"}, "ground_state": {"method": "r²SCAN", "program": "our DFT code", "energy_above_hull_meV_per_atom": 2, "magnetic_order": "none"}, "notes_on_the_results": {"notes": ["Within 1.5 eV of the Fermi level the density of states, per eV and atom and averaged over about 0.1 eV, is highest (0.43) at +0.25 eV. Within 1.5 eV of the Fermi level it is lowest (0.23) at −0.10 eV."]}, "run_times": {"this_property": ["Our DFT code, r²SCAN single point with density of states (14 atoms, 6×6×6 k-mesh, 11×11×11 k-mesh for the density of states): 33 s on 16 vCPUs (AMD EPYC)."]}}